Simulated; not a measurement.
{"formula": "BaAmO3", "space_group": "Imma", "property": "relaxed structure and formation energy", "method": {"name": "r²SCAN", "program": "dft", "known_error": "On compounds of Pa to Cm in our tests, with or without rVV10, it missed over 50 measured formation enthalpies by 0.07 to 0.08 eV per atom and 147 volumes by 2.2% on average."}, "notes": ["DFT took every step of the relaxation. No distortion of lower symmetry was looked for, except any that an order of spins or orbitals brings, so the crystal may be unstable against one.", "The values with spin–orbit coupling rest on a further run, with no atom moved and the spins started along c. All the others leave it out. With Pa to Cm we haven't tested the coupling's effect on the formation energy against measurement, and it can differ much between functionals and between programs.", "The hull is built from a list of measured and predicted phases of these elements, in the same method. Most of those were relaxed by a learned potential and then loosely by DFT, which in a few left the potential's cell as it was.", "In our tests the cohesive energies of Th to Cm missed by up to 1 eV per atom.", "The density takes Am's mass number as 243.", "A label such as O1 counts that element's sites, in the structure's order.", "The formation energy is relative to bcc Ba, distorted double hcp Am (antiferromagnetic in r²SCAN, unlike the real metal) and O₂ molecules.", "Nearly all the compounds of Am from which the hull is built are copies of like elements' compounds, so a missing competing phase is likelier than usual.", "A partly filled 5f shell has several states in r²SCAN, and a calculation can end in one that is up to 0.1 eV per atom above the lowest, with another gap and another ranking of the magnetic orders. In our tests against measurement, r²SCAN bound trivalent americium too weakly, by about 0.8 eV for each Am atom, and tetravalent by 0.4. So it can make americium divalent where it really isn't.", "The moments on americium are the spins alone, without the orbital moment, which opposes the spin and is usually as large or larger. The real moments on americium, and their order, may be quite different, or they may vanish.", "Americium has no stable isotope, so this crystal is radioactive.", "r²SCAN can choose the wrong magnetic order, or give one to a crystal that really has none."], "values": {"formation_energy_eV_per_atom": -3.079, "energy_above_hull_meV_per_atom": 0, "cohesive_energy_eV_per_atom": 5.65, "band_gap_eV": 0.27, "gap_is_direct": false, "least_direct_gap_eV": 0.43, "density_g_per_cm3": 8.53, "volume_Å3_per_atom": 16.69, "magnetic_order": "ferromagnetic", "kind_of_order_is_decided_in_this_method": true, "net_moment_μB_per_formula_unit": 5.0, "formation_energy_with_spin_orbit_eV_per_atom": -3.162, "band_gap_with_spin_orbit_eV": 0.27, "dimensions_of_bonding": 3, "is_polar": false, "nearest_neighbours_Å": {"Am–O": 2.21, "Ba–O": 2.7}, "neighbours": {"Ba": "11 O at 2.70 to 3.36 Å [1 more O at 3.56 Å]", "Am": "6 O (2 at 2.21 and 4 at 2.23 Å) [AmO₆ octahedron]", "O1": "2 Am at 2.21 Å (155° apart) and 3 Ba (1 at 2.70 and 2 at 3.13 Å)", "O2": "2 Am at 2.23 Å (162° apart) and 4 Ba (2 at 2.82 and 2 at 3.36 Å)"}, "shortest_distances_of_other_pairs_Å": {"Ba–Am": 3.77}, "lowest_mixture_of_other_formulas": [{"formula": "Ba4Am3O10", "space_group": "I4/mmm", "share_of_atoms": 0.85, "formation_energy_eV_per_atom": -3.022, "structure_is_by_analogy": true}, {"formula": "AmO2", "space_group": "Fm-3m", "share_of_atoms": 0.15, "formation_energy_eV_per_atom": -3.092}], "energy_above_that_mixture_meV_per_atom": -47}, "measured": ["Measured on BaAmO3 (Pm-3m): formation enthalpy -1544.6 kJ/mol (298.15 K)."], "structure": {"cell": {"a": 6.183, "b": 8.633, "c": 6.253}, "sites": [["Ba", "4e", 0, 0.25, 0.4935], ["Am", "4a", 0, 0, 0], ["O", "4e", 0, 0.25, 0.9246], ["O", "8g", 0.25, 0.0413, 0.25]], "relaxed_in": "r²SCAN", "before_relaxation": {"source": "a guess, made by putting other elements into another crystal's structure, with its cell estimated from like compounds, by learned potentials and a fit to DFT's volumes", "left_out_as_compressed": true, "compared_with": "the relaxed cell, which is over 3% larger"}}, "notes_on_the_results": {"notes": ["Through its 11 O, Ba shares faces with 4 Ba and 6 Am, edges with 2 Ba and 2 Am, and corners with 10 Ba. Through its 6 O, Am shares faces with 6 Ba, edges with 2 Ba, and corners with 6 Am (Am–O–Am 155 to 162°).", "Another structure of this formula, one built by analogy with a form of BaPuO₃, in space group Pnma, lies 2 meV per atom below the crystal, which counts as a tie, and has nearly the same volume.", "The relaxed crystal is itself among the listed phases, one built by analogy with a form of BaCeO₃.", "A distortion to a lower symmetry strains the crystal by up to 0.5% and shifts atoms by up to 0.08 Å, which is averaged out in the structure that is given. Before that averaging, Am has 6 O (2 at 2.17, 2 at 2.21 and 2 at 2.28 Å).", "The band gap is indirect, from the zone-boundary point k = (0.5, 0, 0.5) to Γ. Both edges of the gap belong to the majority spin. The least direct gap within one spin lies at Γ. r²SCAN puts the filled 5f levels of americium too high and the empty ones too low, so the real gap may be much wider than r²SCAN's, as it was by 1.5 to 2 eV in our tests of three dioxides. Here k is in the reciprocal axes of the conventional cell.", "Spin–orbit coupling changes the gap by at most a third, and on average narrows the direct gaps by under a third of the least one, so the bands are taken not to be inverted by it."]}, "run_times": {"relaxation_and_ground_state": ["r²SCAN single point, 3 runs (10 atoms, spin-polarised): from 62 s (192 k-points, light settings) to 1.9 min (4×4×4 k-mesh) on 4 vCPUs (Intel Xeon), summing to 4.0 min.", "r²SCAN single point, 15 runs (spin-polarised): from 16 s (10 atoms, 6×6×6 k-mesh) to 2.5 min (20 atoms, 108 k-points, light settings) on 16 vCPUs (Intel Xeon), summing to 16 min.", "r²SCAN relaxation, 5 runs (spin-polarised): from 2.1 min (10 atoms, 6×6×6 k-mesh, 9 steps) to 15 min (20 atoms, 64 k-points, 17 steps) on 16 vCPUs (Intel Xeon), summing to 33 min.", "r²SCAN single point with band energies, 2 runs (10 atoms, 6×6×6 k-mesh, spin-polarised): 24 s (bands at 27 k-points) and 55 s (bands at 239 k-points) on 16 vCPUs (Intel Xeon).", "r²SCAN single point with band energies (10 atoms, 4×4×4 k-mesh, bands at 15 k-points, spin-polarised): 52 s on 4 vCPUs (Intel Xeon).", "r²SCAN+SOC single point with band energies, 2 runs (10 atoms, 4×4×4 k-mesh): 1.9 min (bands at 15 k-points) and 6.1 min (with a search for the band edges over many further k-points) on 16 vCPUs (Intel Xeon).", "Together these used 16 vCPU-hours."]}}